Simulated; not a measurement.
{"formula": "CdGeP2", "space_group": "I-42d", "property": "relaxed structure and ground state", "method": {"name": "vdW-DF3-opt2", "program": "VASP 6.6.1", "in_general": "The crystal is relaxed with density functional theory in VASP, a plane-wave PAW code, using vdW-DF3-opt2, a nonlocal van der Waals functional, with spin. DFT starts from a learned potential's guess (PET-MAD or PET-OMat) where that lies near the starting structure, and from the starting structure too where the guess goes far. A few collinear magnetic orders are tried wherever a moment survives, and the relaxation keeps the starting symmetry unless such an order lowers it. All this is at 0 K, for perfectly ordered crystals, without zero-point energy, spin–orbit coupling or a Hubbard U. VASP gives the energies, forces and stresses, and our own optimiser moves the atoms and the cell, with the stress corrected for the finite cutoff."}, "structure": {"cell": {"a": 5.761, "c": 10.888}, "sites": [["Cd", "4a", 0, 0, 0], ["Ge", "4b", 0, 0, 0.5], ["P", "8d", 0.2805, 0.25, 0.125]], "relaxed_in": "vdW-DF3-opt2", "starting_structure": "a measured one from the Crystallography Open Database", "before_relaxation": {"space_group": "I-42d", "cell": {"a": 5.738, "c": 10.765}, "sites": [["Cd", "4a", 0, 0, 0], ["Ge", "4b", 0, 0, 0.5], ["P", "8d", 0.2839, 0.25, 0.125]]}}, "values": {"volume_Å3_per_atom": 22.58, "density_g_per_cm3": 4.54, "formation_energy_eV_per_atom": -0.09, "band_gap_eV": 0.65, "least_direct_gap_eV": 0.65, "magnetic_order": "none"}, "measured": ["Measured at an unlisted temperature: a = 5.738 Å and c = 10.765 Å (Zeitschrift für Kristallographie 155, 319, 1981; COD 8103559). The relaxed volume is 2.0% larger. In the measured cell, the relaxed fractional coordinates put every atom within 0.02 Å of its measured place."], "notes_on_the_results": {"notes": ["Relaxed CdGeP₂: space group I-42d, 8 atoms in the primitive cell, 22.58 Å³ per atom, 4.54 g/cm³", "Neighbours: Cd has 4 P at 2.56 Å [CdP₄ tetrahedron, angles 106 to 116°]. Ge has 4 P at 2.35 Å [GeP₄ tetrahedron]. P has 2 Ge at 2.35 Å and 2 Cd at 2.56 Å. The shortest Cd–Cd distance is 3.96 Å, Cd–Ge 3.96 Å and Ge–Ge 3.96 Å.", "Formation energy: −0.090 eV per atom, from hcp Cd (space group P6_3/mmc), Ge (space group Fd-3m) and black P (space group Cmce; measured enthalpies start from red P or else from white P, which lies higher).", "Magnetism: no moments survive from a start with parallel spins.", "Band gap (vdW-DF3-opt2): 0.65 eV, direct, at Γ."]}, "run_times": {"this_calculation": ["VASP, vdW-DF3-opt2 single point, 3 runs (8 atoms): from 31 s (128 k-points) to 43 s (32 k-points, spin-polarised, light settings) on 16 vCPUs, summing to 1.9 min.", "The learned potential PET-OMat, finite-difference Hessian to precondition DFT's relaxation (8 atoms): 9 s on 4 vCPUs (AMD EPYC).", "VASP, vdW-DF3-opt2 relaxation (8 atoms, 75 k-points, 3 steps): 89 s on 16 vCPUs (AMD EPYC).", "VASP, vdW-DF3-opt2 single point with band energies (8 atoms, 5×5×5 k-mesh, bands at 73 k-points): 52 s on 16 vCPUs (AMD EPYC).", "Together these used 68 vCPU-minutes."]}}